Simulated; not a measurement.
{"material": "amorphous SiO₂/largely crystalline HfO₂ with an oxide layer of Ga", "family": "dipole layers between amorphous silica and largely crystalline hafnia", "design": {"dopant": "Ga", "codopant": null, "share": 50}, "added_cations_1e14_per_cm2": {"Ga": 7.26}, "method": "Learned potentials made this structure. NEP89 quenched the two films, and PET-MAD relaxed them, and then, with every mass set to 25 u, melted the middle of the stack at 5000 K, held it at 3200 K for 4.5 ps, cooled it to 1400 K in 9 ps and then to 100 K, and relaxed it. r²SCAN at 500 eV (PAW, Γ point, dipole correction) then relaxed it for up to 12 steps, towards 0.12 eV/Å. Atoms tagged 0 stayed where the potentials put them, and those tagged 2 moved as one body. The undoped stacks' and crystalline oxides' values were calculated beforehand in the DFT code, with the same PAW files. A threshold shift is the vacuum step of a blank, which is the same stack with a layer of HfO₂, less this stack's.", "check_against_measurements": "This method missed its check: for six elements, differences between mean shifts were 0.32 V off, where 0.25 was allowed and predicting no change gives 0.44. That supports a large change's direction, and not its size. The other quantities are unchecked. No measured shift was compared for Ga.", "limits": "There is no silicon channel, gate metal or fixed charge, and the layer was put at the interface by hand. The potentials have no explicit long-range electrostatics. PET-MAD's energies favour large dipoles more than r²SCAN's do, so it probably exaggerates differences between layers. The slab's free faces can set its gap. The melt's height is fixed by an assumed volume for each oxide, which the added thickness mostly repeats.", "note": "This is one small glass. Its step scatters from glass to glass by 0.6 to 1.2 V, depending on the layer, so only the mean of many is a prediction. A state's shares are as the DFT code divides it among the atoms, and another division would give other shares.", "zero_of_the_shifts": "The blank only adds HfO₂ to HfO₂, which should shift nothing, yet its vacuum step lies 0.26 ± 0.05 V from that of the stack with no layer, for an unknown cause. So the zero of these shifts is unsure by about that much, and those from the blank were mostly more negative than the measured ones.", "threshold_shift_of_all_cells_V": {"mean": 0.137, "standard_error": 0.067, "cells": 128, "mean_from_the_stack_with_no_layer": 0.402}, "r2SCAN": {"vacuum_step_hafnia_less_silica_eV": -1.712, "slab_gap_eV": 4.176, "highest_filled_state_shares": {"O": 0.95, "Si": 0.02, "Hf": 0.0, "Ga": 0.02}, "lowest_empty_state_shares": {"O": 0.44, "Si": 0.01, "Hf": 0.51, "Ga": 0.04}, "threshold_shift_V": 0.567, "largest_force_left_eV_per_angstrom": 0.11, "dopants": {"Ga": {"effective_coordination_number": 3.92, "oxygen_bond_angstrom": 1.856, "share_of_its_oxygens_on_Si": 0.59, "share_of_its_oxygens_on_Hf": 0.44}}, "Si_O_Si_bridges": 39, "oxygens_on_one_Si": 18, "O_O_bonds": 0}, "structure_from_the_learned_potentials": {"cell_angstrom": [10.5, 10.5, 29.0], "elements": "O O O O O O O O O Si O O Si Si O Si Si Si O O O O O O O Si O O O O O Si O O O O O O O O O O Si Si Si O Si O O O Si O O O Si Si O O Si Si Si O Si O Si Si O O Si O Si Si O Hf O O Hf Hf Hf O O Hf Hf O O O O Hf O O O O Hf Hf Hf Hf Hf O O O O Hf Hf O O O Hf O Hf O O O Hf Hf O O Hf O O Hf O Hf O O O Hf Hf O O O O O O Hf O O O O O O O O O O Ga Ga O O O O Ga O Ga O O Ga Ga O O Ga Ga O O O", "tags": "01101110110101000101001000100111001000011100110111111101000100000100111121112212122111121122111111222112222212221121222222121221111122122212111111111111111111111111", "positions_angstrom": [[2.528, 2.356, 8.033], [2.994, 8.61, 10.999], [0.87, 1.424, 9.998], [9.384, 2.866, 5.76], [6.918, 6.869, 12.864], [9.519, 5.264, 10.197], [1.665, 1.858, 14.863], [5.701, 1.542, 8.418], [3.502, 3.654, 12.544], [1.763, 7.988, 10.172], [9.777, 0.232, 6.029], [1.272, 6.596, 10.85], [1.121, 2.605, 8.806], [2.675, 0.658, 14.477], [4.651, 5.591, 5.49], [5.046, 5.304, 8.644], [5.757, 1.38, 6.805], [10.354, 0.009, 9.754], [10.267, 6.33, 7.845], [6.819, 2.407, 10.899], [6.161, 8.542, 8.147], [0.676, 4.146, 8.65], [4.004, 6.55, 12.171], [8.3, 8.687, 6.478], [2.06, 7.514, 8.631], [2.782, 2.344, 6.414], [3.171, 0.982, 12.935], [6.246, 7.569, 5.704], [6.214, 5.723, 7.612], [9.188, 0.254, 10.866], [0.762, 9.251, 10.18], [10.36, 6.017, 11.421], [2.756, 3.814, 5.726], [6.211, 10.37, 6.331], [4.35, 1.882, 10.738], [10.495, 1.789, 7.965], [9.468, 9.701, 8.484], [2.093, 6.323, 6.321], [4.251, 1.66, 6.192], [5.527, 8.563, 10.87], [0.043, 5.051, 12.695], [7.634, 9.414, 12.445], [6.706, 8.83, 6.65], [8.045, 3.649, 6.346], [4.262, 8.1, 11.85], [7.228, 4.136, 13.0], [3.29, 5.213, 6.308], [9.987, 10.165, 13.365], [2.29, 5.168, 14.587], [4.861, 6.624, 9.51], [4.027, 2.178, 12.306], [5.446, 3.994, 9.478], [8.086, 1.509, 12.959], [9.641, 7.374, 11.906], [1.117, 7.121, 7.359], [6.971, 2.588, 12.514], [1.428, 1.684, 5.765], [7.371, 4.934, 5.518], [9.78, 4.975, 8.611], [6.867, 5.51, 13.8], [6.162, 5.963, 6.007], [6.855, 2.518, 6.37], [9.676, 9.382, 6.913], [8.59, 4.231, 7.786], [10.389, 1.69, 6.333], [6.026, 7.769, 9.543], [3.717, 4.89, 7.839], [0.492, 8.458, 6.668], [8.802, 0.127, 12.434], [7.502, 7.251, 9.894], [5.581, 2.42, 9.809], [7.362, 2.39, 17.249], [3.524, 9.137, 23.51], [3.444, 4.315, 18.067], [0.082, 2.897, 19.478], [3.588, 5.508, 19.851], [1.775, 2.736, 23.08], [1.776, 7.985, 23.077], [10.488, 4.448, 17.962], [7.027, 6.696, 23.446], [0.234, 4.371, 15.851], [3.524, 5.321, 21.979], [5.275, 7.984, 23.078], [8.654, 8.773, 18.103], [8.599, 3.31, 17.88], [4.876, 5.655, 17.617], [7.115, 5.602, 19.873], [0.029, 0.072, 21.979], [9.395, 6.23, 17.568], [4.675, 8.866, 13.234], [0.023, 3.887, 23.503], [5.274, 9.452, 21.69], [1.804, 1.686, 19.227], [5.145, 1.335, 19.428], [5.49, 6.743, 19.357], [0.184, 9.438, 18.046], [5.588, 6.801, 16.113], [3.756, 8.011, 19.211], [0.026, 6.698, 23.446], [3.526, 1.447, 23.452], [1.776, 4.201, 21.688], [8.656, 7.537, 16.187], [3.493, 9.36, 17.729], [8.778, 9.456, 21.686], [1.777, 1.474, 21.498], [8.778, 6.726, 21.492], [8.775, 2.734, 23.073], [0.026, 9.139, 23.504], [8.935, 1.766, 19.43], [7.022, 3.885, 23.499], [5.272, 1.473, 21.492], [7.026, 1.446, 23.443], [8.686, 7.014, 19.385], [1.837, 6.95, 19.355], [5.275, 6.724, 21.494], [1.691, 3.093, 17.616], [5.274, 2.735, 23.073], [8.775, 4.204, 21.685], [8.781, 1.476, 21.49], [0.025, 5.32, 21.978], [1.778, 6.723, 21.495], [7.026, 0.069, 21.977], [10.386, 0.364, 19.629], [3.525, 3.888, 23.506], [7.649, 5.874, 15.177], [7.024, 5.321, 21.978], [3.525, 0.07, 21.983], [10.456, 5.555, 19.799], [5.302, 5.489, 14.396], [3.598, 2.736, 19.323], [1.824, 5.537, 17.931], [3.416, 0.268, 19.81], [1.778, 9.449, 21.686], [8.777, 7.988, 23.074], [9.938, 9.25, 16.165], [3.525, 6.696, 23.45], [0.026, 1.446, 23.45], [5.273, 4.202, 21.683], [1.807, 0.268, 17.797], [7.026, 9.137, 23.503], [7.097, 0.557, 19.921], [1.735, 8.232, 17.718], [8.09, 0.945, 17.68], [6.935, 8.406, 15.325], [0.332, 9.1, 14.547], [6.399, 8.695, 13.635], [6.099, 2.651, 18.258], [4.264, 8.18, 16.372], [6.785, 2.477, 15.755], [4.04, 0.727, 15.432], [5.02, 2.26, 15.371], [6.88, 7.12, 17.575], [7.968, 7.724, 11.538], [5.494, 2.172, 13.231], [2.03, 9.691, 14.664], [0.443, 5.562, 14.398], [3.648, 5.266, 13.349], [6.868, 8.235, 19.813], [0.073, 8.079, 19.588], [1.931, 3.465, 15.592], [7.081, 9.652, 18.58], [10.254, 7.248, 14.784], [5.379, 10.273, 18.086], [3.85, 3.49, 16.137]]}, "structure_after_r2SCAN": {"cell_angstrom": [10.5, 10.5, 29.0], "elements": "O O O O O O O O O Si O O Si Si O Si Si Si O O O O O O O Si O O O O O Si O O O O O O O O O O Si Si Si O Si O O O Si O O O Si Si O O Si Si Si O Si O Si Si O O Si O Si Si O Hf O O Hf Hf Hf O O Hf Hf O O O O Hf O O O O Hf Hf Hf Hf Hf O O O O Hf Hf O O O Hf O Hf O O O Hf Hf O O Hf O O Hf O Hf O O O Hf Hf O O O O O O Hf O O O O O O O O O O Ga Ga O O O O Ga O Ga O O Ga Ga O O Ga Ga O O O", "tags": "01101110110101000101001000100111001000011100110111111101000100000100111121112212122111121122111111222112222212221121222222121221111122122212111111111111111111111111", "positions_angstrom": [[2.528, 2.356, 8.033], [2.98, 8.603, 11.001], [0.889, 1.417, 9.988], [9.384, 2.866, 5.76], [6.908, 6.817, 12.761], [9.501, 5.254, 10.187], [1.683, 1.729, 14.75], [5.701, 1.542, 8.418], [3.484, 3.584, 12.464], [1.755, 7.986, 10.163], [9.777, 0.232, 6.029], [1.272, 6.584, 10.825], [1.121, 2.605, 8.806], [2.711, 0.546, 14.367], [4.651, 5.591, 5.49], [5.046, 5.304, 8.644], [5.757, 1.38, 6.805], [10.364, 0.016, 9.733], [10.267, 6.33, 7.845], [6.844, 2.356, 10.841], [6.161, 8.542, 8.147], [0.676, 4.146, 8.65], [3.986, 6.523, 12.131], [8.3, 8.687, 6.478], [2.06, 7.514, 8.631], [2.782, 2.344, 6.414], [3.214, 0.892, 12.838], [6.246, 7.569, 5.704], [6.214, 5.723, 7.612], [9.178, 0.282, 10.809], [0.744, 9.24, 10.179], [10.381, 5.969, 11.393], [2.756, 3.814, 5.726], [6.211, 10.37, 6.331], [4.356, 1.852, 10.666], [10.495, 1.789, 7.965], [9.468, 9.701, 8.484], [2.093, 6.323, 6.321], [4.251, 1.66, 6.192], [5.52, 8.553, 10.854], [0.1, 4.949, 12.611], [7.672, 9.368, 12.372], [6.706, 8.83, 6.65], [8.045, 3.649, 6.346], [4.254, 8.073, 11.826], [7.276, 4.075, 12.89], [3.29, 5.213, 6.308], [10.04, 10.116, 13.253], [2.321, 5.07, 14.506], [4.855, 6.624, 9.505], [4.033, 2.118, 12.226], [5.456, 3.997, 9.484], [8.096, 1.45, 12.929], [9.652, 7.298, 11.937], [1.117, 7.121, 7.359], [6.998, 2.524, 12.447], [1.428, 1.684, 5.765], [7.371, 4.934, 5.518], [9.78, 4.975, 8.611], [6.892, 5.444, 13.671], [6.162, 5.963, 6.007], [6.855, 2.518, 6.37], [9.676, 9.382, 6.913], [8.59, 4.231, 7.786], [10.389, 1.69, 6.333], [6.026, 7.76, 9.532], [3.717, 4.89, 7.839], [0.492, 8.458, 6.668], [8.824, 0.091, 12.37], [7.502, 7.224, 9.853], [5.592, 2.418, 9.78], [7.423, 2.297, 17.054], [3.571, 9.064, 23.309], [3.487, 4.238, 17.88], [0.126, 2.808, 19.295], [3.628, 5.424, 19.656], [1.822, 2.663, 22.879], [1.822, 7.912, 22.876], [10.517, 4.358, 17.787], [7.074, 6.623, 23.245], [0.242, 4.246, 15.701], [3.571, 5.248, 21.778], [5.322, 7.911, 22.877], [8.702, 8.686, 17.933], [8.652, 3.218, 17.683], [4.915, 5.572, 17.425], [7.156, 5.521, 19.684], [0.075, -0.002, 21.778], [9.426, 6.136, 17.396], [4.682, 8.827, 13.21], [0.07, 3.814, 23.302], [5.321, 9.378, 21.489], [1.854, 1.605, 19.032], [5.193, 1.245, 19.228], [5.54, 6.678, 19.16], [0.238, 9.361, 17.864], [5.642, 6.718, 15.948], [3.804, 7.928, 19.004], [0.073, 6.624, 23.245], [3.573, 1.374, 23.251], [1.822, 4.127, 21.487], [8.708, 7.471, 16.028], [3.531, 9.281, 17.516], [8.824, 9.382, 21.485], [1.824, 1.401, 21.297], [8.825, 6.653, 21.291], [8.822, 2.661, 22.872], [0.073, 9.066, 23.303], [8.986, 1.673, 19.239], [7.069, 3.812, 23.298], [5.319, 1.399, 21.291], [7.073, 1.372, 23.242], [8.722, 6.932, 19.199], [1.886, 6.87, 19.148], [5.322, 6.65, 21.293], [1.734, 3.005, 17.439], [5.32, 2.662, 22.872], [8.821, 4.131, 21.484], [8.828, 1.402, 21.289], [0.071, 5.247, 21.777], [1.824, 6.649, 21.293], [7.072, -0.004, 21.776], [10.434, 0.284, 19.443], [3.572, 3.815, 23.304], [7.678, 5.814, 15.039], [7.071, 5.248, 21.776], [3.572, -0.003, 21.782], [10.504, 5.474, 19.61], [5.334, 5.385, 14.267], [3.655, 2.644, 19.117], [1.864, 5.453, 17.736], [3.464, 0.188, 19.613], [1.825, 9.376, 21.485], [8.823, 7.914, 22.873], [9.979, 9.187, 15.997], [3.572, 6.622, 23.248], [0.072, 1.373, 23.248], [5.32, 4.129, 21.482], [1.849, 0.191, 17.607], [7.072, 9.064, 23.302], [7.146, 0.464, 19.723], [1.78, 8.152, 17.519], [8.141, 0.85, 17.487], [7.001, 8.358, 15.208], [0.378, 9.005, 14.393], [6.415, 8.67, 13.545], [6.163, 2.556, 18.069], [4.317, 8.089, 16.192], [6.829, 2.378, 15.569], [4.066, 0.62, 15.336], [5.058, 2.15, 15.227], [6.917, 7.042, 17.425], [8.008, 7.676, 11.481], [5.506, 2.127, 13.14], [2.083, 9.571, 14.531], [0.486, 5.468, 14.305], [3.664, 5.195, 13.264], [6.913, 8.163, 19.636], [0.126, 8.001, 19.396], [1.956, 3.35, 15.445], [7.123, 9.562, 18.376], [10.315, 7.156, 14.671], [5.422, 10.178, 17.891], [3.894, 3.377, 15.977]]}, "run_times": ["melt and quench of 2 cells with the learned potential PET-MAD, 64 runs (164 atoms): 2,658 to 6,344 s each on 4 vCPUs (AMD EPYC, Intel Xeon).", "r²SCAN relaxation, 128 runs (164 atoms): 89 to 1,094 s each on 16 vCPUs (AMD EPYC, Intel Xeon).", "HSE06 single point, 4 runs (164 atoms): 358 to 728 s each on 16 vCPUs (AMD EPYC, Intel Xeon)."]}